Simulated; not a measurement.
{"formula": "Ti5Sb3P", "space_group": "P6_3/mcm", "property": "Mössbauer parameters", "of": {"nucleus": "121Sb"}, "method": {"name": "r²SCAN", "program": "dft", "known_error": "In our tests its isomer shifts missed 16 measured ones by 0.5 mm/s on average, and its quadrupole couplings missed 83 measured ones of various elements, three of them Sb's, by 10% in the median."}, "notes": ["The parameters are for atoms at rest. Velocities are for the γ ray of 37.13 keV. The coupling is eQVzz, for the ground level's tabulated quadrupole moment Q of −543 mb (Stone, IAEA, INDC(NDS)-0833, 2021).", "The isomer shift is against InSb, from the density at the nucleus by a straight line that is fitted to the measured shifts of 16 sites. In our tests that line put InSb itself at +0.47 mm/s, and not at zero. How well it ranks similar crystals hasn't been tested.", "Spin–orbit coupling is left out, which can move the gradients at and beside Sb. In our tests it moved some heavy elements' by next to nothing, and Bi's in Bi₂Se₃ by over half."], "values": {"sites": {"Sb": {"isomer_shift_mm_per_s": 1.76, "quadrupole_coupling_mm_per_s": -5.91, "Vzz_1e21_V_per_m2": 13.5, "asymmetry": 0.75, "Vzz_axis": "along c"}}}, "structure": {"cell": {"a": 8.108, "c": 5.571}, "sites": [["Ti", "4d", "1/3", "2/3", 0], ["Ti", "6g", 0.2521, 0, 0.25], ["Sb", "6g", 0.6008, 0, 0.25], ["P", "2b", 0, 0, 0]], "relaxed_in": "r²SCAN", "starting_structure": "a guess, made by putting other elements into another crystal's structure, and relaxing or resizing it with learned potentials"}, "ground_state": {"method": "r²SCAN", "program": "dft", "energy_above_hull_meV_per_atom": 50, "magnetic_order": "none"}, "notes_on_the_results": {"notes": ["By Löwdin's projections, Sb's valence shell holds 1.54 s and 3.75 p electrons, of which the p orbital along the axis of Vzz holds 1.18 electrons, and the two across it 1.28 each on average. These counts move charge from anions to cations, so they compare only between sites with like neighbours, and to about 0.03 electron. In our tests an imbalance of under 0.2 electron followed the gradient poorly. In a few test crystals an s electron was worth about −19 mm/s of shift, and a p electron +1."]}, "run_times": {"this_property": ["r²SCAN single point with electric field gradients (18 atoms, 768 k-points): 12 s on 16 vCPUs (AMD EPYC).", "r²SCAN single point with electric field gradients (18 atoms, 324 k-points): 52 s on 4 vCPUs (Intel Xeon).", "r²SCAN single point (18 atoms, 324 k-points): 96 s on 4 vCPUs (Intel Xeon).", "Together these used 13 vCPU-minutes."]}}